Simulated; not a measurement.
{"formula": "CrN", "space_group": "I4_1md", "property": "magnetic moments under pressure", "method": {"name": "r²SCAN, from cells of slightly less and more volume with the shape and atoms relaxed, at 0 K", "program": "dft", "known_error": "In our tests of r²SCAN on three strongly magnetic metals, the net moment's fall with pressure was within 12% of the measured one in two of them, but three times too small in YFe₂, and in 29 crystals whose d ln m/d ln V was 1 or more, another meta-GGA found no magnetic order in half, and typically differed by a factor of two in the rest."}, "notes": ["r²SCAN can give V, Cr or Mn moments that are too large, or that the real metal lacks, and may then make it far too soft. In one test, on ten metals in which a third or more of the atoms were of those elements and had at least 1 μB, three bulk moduli were 24 to 43% below the measured ones, and the rest within 18%.", "The remaining notes are on the crystal's structure and ground state.", "r²SCAN can give a metal moments that are too large, or that the real one lacks, and can choose the wrong order."], "caution": "The crystal's structure or ground state is in some doubt; see the notes after the results.", "structure": {"cell": {"a": 2.665, "c": 9.294}, "sites": [["Cr", "4a", 0, 0, 0], ["N", "4a", 0, 0, 0.4164]], "relaxed_in": "r²SCAN", "starting_structure": "a calculated one from the Alexandria database"}, "values": {"log_moment_slope_with_log_volume": 4.66, "hydrostatic_bulk_modulus_GPa": 223}, "measured": ["Measured on CrN (Pnma): bulk modulus 243 GPa (zero-pressure modulus from compression).", "Measured on CrN (Pnma): bulk modulus 262 GPa (powder, 295 K, synchrotron XRD in a diamond-anvil cell)."], "ground_state": {"method": "r²SCAN", "program": "dft", "energy_above_hull_meV_per_atom": 360, "magnetic_order": "antiferromagnetic"}, "notes_on_the_results": {"notes": ["With 2% less and more volume (steps of 0.02 in ln V), and the shape and atoms relaxed, in the same magnetic order, the pressure changes by +4.89 and −4.03 GPa, which is a bulk modulus of 223 GPa. Each 1% of volume changes a by 0.30% and c by 0.39%.", "The integral of the spin density's size, which is 0.86 μB per atom, changes by −8.95% when squeezed and by +9.68% when stretched, so d ln m/d ln V is 4.66.", "The remaining notes are on the crystal's structure and ground state.", "The crystal lies 360 meV per atom above another structure of this formula, a measured one (COD 9016422) in space group Fm-3m.", "In its magnetic order, a distortion strains the crystal by up to 1.1% and shifts atoms by up to 0.04 Å, which is averaged out in the structure that is given."]}, "run_times": {"this_property": ["r²SCAN relaxation in a fixed cell, 7 runs (8 atoms, 1,344 k-points, spin-polarised): from 22 s (2 steps) to 48 s (5 steps) on 16 vCPUs (AMD EPYC), summing to 3.8 min."]}}